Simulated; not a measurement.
{"formula": "RbNaTaCl6", "space_group": "P-31c", "property": "electric field gradients and quadrupole couplings", "method": {"name": "r²SCAN+rVV10", "program": "dft", "known_error": "In our tests on 74 crystals, none a known magnet or with a U, 83 quadrupole couplings lay typically 10% from the measured ones, but small ones can be far off, and in four salts with nearly degenerate d orbitals Fe's Mössbauer splittings were mostly 1.6 to 3 times too large."}, "notes": ["The gradients are for atoms at rest. Vzz is the tensor's principal value of largest size. A coupling is the size of eQVzz/h, for the isotope's tabulated quadrupole moment Q (Stone, IAEA, INDC(NDS)-0833, 2021).", "Spin–orbit coupling is left out, which can move the gradients at and beside Ta. In our tests it moved some heavy elements' by next to nothing, and Bi's in Bi₂Se₃ by over half.", "The remaining notes are on the crystal's structure and ground state.", "Without a U, the gap in r²SCAN+rVV10 of a compound with moments on an open d shell can be several times too narrow.", "The magnetic orders were compared without spin–orbit coupling, which is strong on Ta, and can change which is lowest.", "r²SCAN+rVV10 can choose the wrong magnetic order, or give one to a crystal that really has none."], "caution": "The crystal's structure or ground state is in some doubt; see the notes after the results.", "structure": {"cell": {"a": 6.816, "c": 13.714}, "sites": [["Rb", "2b", 0, 0, 0], ["Na", "2c", "1/3", "2/3", 0.25], ["Ta", "2d", "2/3", "1/3", 0.25], ["Cl", "12i", 0.038, 0.3873, 0.647]], "relaxed_in": "r²SCAN+rVV10", "starting_structure": "a calculated one from the Alexandria database"}, "values": {"sites": {"Rb": {"Vzz_1e21_V_per_m2": -1.87, "asymmetry": 0.39, "isotope": "87Rb", "quadrupole_coupling_size_MHz": 6.05, "highest_NQR_line_MHz": 3.1}, "Na": {"Vzz_1e21_V_per_m2": 0.29, "asymmetry": 0.21, "isotope": "23Na", "quadrupole_coupling_size_MHz": 0.74, "highest_NQR_line_MHz": 0.373}, "Ta": {"Vzz_1e21_V_per_m2": 27.0, "asymmetry": 0.06, "isotope": "181Ta", "quadrupole_coupling_size_MHz": 2072, "highest_NQR_line_MHz": 444}, "Cl": {"Vzz_1e21_V_per_m2": 9.26, "asymmetry": 0.44, "Vzz_axis": "towards a neighbouring Ta", "isotope": "35Cl", "quadrupole_coupling_size_MHz": 18.3, "highest_NQR_line_MHz": 9.43}}}, "ground_state": {"method": "r²SCAN+rVV10", "program": "dft", "energy_above_hull_meV_per_atom": 86, "magnetic_order": "ferromagnetic", "kind_of_order_is_decided_in_this_method": false}, "notes_on_the_results": {"notes": ["By Löwdin's projections, Cl's p orbital along the axis of Vzz holds 1.73 electrons, and the two across it 1.90 each on average. These counts move charge from anions to cations, so they compare only between sites with like neighbours, and to about 0.03 electron. In our tests an imbalance of under 0.2 electron followed the gradient poorly.", "The gradients are those of the magnetic state, whose order, uneven filling of the orbitals or slight distortion can give a site a gradient or an asymmetry that the structure's symmetry forbids. Where it makes a site's atoms differ, the largest is given. Vzz runs from +8.42 to +9.26 at Cl. An NQR line leaves out the hyperfine field of that order, which would split it.", "The remaining notes are on the crystal's structure and ground state.", "The magnetic order is undecided, since the lowest states are too close to rank with confidence.", "A distortion to a lower symmetry strains the crystal by up to 0.6% and shifts atoms by up to 0.04 Å, which is averaged out in the structure that is given."]}, "run_times": {"this_property": ["r²SCAN+rVV10 single point with electric field gradients (18 atoms, 75 k-points, spin-polarised): 70 s on 16 vCPUs (Intel Xeon).", "r²SCAN+rVV10 single point (18 atoms, 75 k-points, spin-polarised): 60 s on 16 vCPUs (Intel Xeon).", "Together these used 35 vCPU-minutes."]}}